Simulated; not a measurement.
{"formula": "NiRe2O8·4H2O", "space_group": "P-1", "property": "electric field gradients and quadrupole couplings", "method": {"name": "r²SCAN+U+rVV10 (U = 2.4 eV on Ni)", "program": "our DFT code", "known_error": "In our tests on 74 crystals, none a known magnet or with a U, 83 quadrupole couplings lay typically 10% from the measured ones, but small ones can be far off, and in four salts with nearly degenerate d orbitals Fe's Mössbauer splittings were mostly 1.6 to 3 times too large."}, "notes": ["The gradients are for atoms at rest. Vzz is the tensor's principal value of largest size. A coupling is the size of eQVzz/h, for the isotope's tabulated quadrupole moment Q (Stone, IAEA, INDC(NDS)-0833, 2021). A site's number counts its element's sites in the structure's order. The gradients are calculated with harder PAW data than usual, which can change the gradients at elements other than Re by about a tenth.", "Spin–orbit coupling is left out, which can move the gradients at and beside Re. In our tests it moved some heavy elements' by next to nothing, and Bi's in Bi₂Se₃ by over half.", "The gradient at Ni is less sure than the known error says. In our repeats of gradients over 0.3 × 10²¹ V/m² that passed our other checks, our DFT code's and VASP's sizes differed by over a quarter at 17 of 48 sites of Ni and 12 of 44 of Ir, against 4% of all others.", "The gradients are those of the magnetic state, whose order, uneven filling of the orbitals or slight distortion can give a site a gradient or an asymmetry that the structure's symmetry forbids. Where it makes a site's atoms differ, the largest is given. An NQR line leaves out the hyperfine field of that order, which would split it.", "Our tests had no ²H. Where water or a CH₃, NH₃ or NH₄ group turns, a measured coupling is an average, and can be far smaller.", "The remaining notes are on the crystal's structure and ground state.", "In our tests on oxides of divalent Mn or Ni, the gap in r²SCAN with a U was mostly too narrow, by up to 1.8 eV.", "r²SCAN+U+rVV10 can choose the wrong magnetic order, or give one to a crystal that really has none."], "caution": "The crystal's structure or ground state is in some doubt; see the notes after the results.", "values": {"sites": {"Ni": {"Vzz_1e21_V_per_m2": 3.91, "asymmetry": 0.61, "isotope": "61Ni", "quadrupole_coupling_size_MHz": 15.3, "highest_NQR_line_MHz": 8.11}, "Re": {"Vzz_1e21_V_per_m2": -3.73, "asymmetry": 0.59, "Vzz_axis": "at 25° to its shortest bond (to O)", "isotope": "187Re", "quadrupole_coupling_size_MHz": 175, "highest_NQR_line_MHz": 49.5}, "O1": {"Vzz_1e21_V_per_m2": -14.1, "asymmetry": 0.66, "isotope": "17O", "quadrupole_coupling_size_MHz": 8.72, "highest_NQR_line_MHz": 2.44}, "O2": {"Vzz_1e21_V_per_m2": -13.6, "asymmetry": 0.7, "isotope": "17O", "quadrupole_coupling_size_MHz": 8.44, "highest_NQR_line_MHz": 2.35}, "O3": {"Vzz_1e21_V_per_m2": 4.2, "asymmetry": 0.33, "isotope": "17O", "quadrupole_coupling_size_MHz": 2.6, "highest_NQR_line_MHz": 0.765}, "O4": {"Vzz_1e21_V_per_m2": 3.53, "asymmetry": 0.14, "isotope": "17O", "quadrupole_coupling_size_MHz": 2.18, "highest_NQR_line_MHz": 0.652}, "O5": {"Vzz_1e21_V_per_m2": 2.66, "asymmetry": 0.22, "isotope": "17O", "quadrupole_coupling_size_MHz": 1.65, "highest_NQR_line_MHz": 0.49}, "O6": {"Vzz_1e21_V_per_m2": 2.81, "asymmetry": 0.26, "isotope": "17O", "quadrupole_coupling_size_MHz": 1.74, "highest_NQR_line_MHz": 0.515}, "H1": {"Vzz_1e21_V_per_m2": 3.5, "asymmetry": 0.14, "isotope": "2H", "quadrupole_coupling_size_MHz": 0.242, "highest_NQR_line_MHz": 0.19}, "H2": {"Vzz_1e21_V_per_m2": 3.55, "asymmetry": 0.14, "isotope": "2H", "quadrupole_coupling_size_MHz": 0.245, "highest_NQR_line_MHz": 0.192}, "H3": {"Vzz_1e21_V_per_m2": 3.6, "asymmetry": 0.12, "isotope": "2H", "quadrupole_coupling_size_MHz": 0.249, "highest_NQR_line_MHz": 0.194}, "H4": {"Vzz_1e21_V_per_m2": 3.56, "asymmetry": 0.12, "isotope": "2H", "quadrupole_coupling_size_MHz": 0.246, "highest_NQR_line_MHz": 0.192}}}, "structure": {"cell": {"a": 6.807, "b": 6.289, "c": 6.89, "alpha": 66.06, "beta": 70.04, "gamma": 72.07}, "sites": [["Ni", "1a", 0, 0, 0], ["Re", "2i", 0.4269, 0.6727, 0.7108], ["O", "2i", 0.0188, 0.3341, 0.7822], ["O", "2i", 0.1225, 0.0837, 0.1849], ["O", "2i", 0.2984, 0.8993, 0.8197], ["O", "2i", 0.3031, 0.3191, 0.3863], ["O", "2i", 0.3263, 0.7186, 0.496], ["O", "2i", 0.386, 0.4047, 0.9112], ["H", "2i", 0.1259, 0.3303, 0.6459], ["H", "2i", 0.104, 0.5457, 0.2598], ["H", "2i", 0.1951, -0.0433, 0.2915], ["H", "2i", 0.2198, 0.1928, 0.0925]], "relaxed_in": "r²SCAN+U+rVV10 (U = 2.4 eV on Ni)", "starting_structure": "a measured one from the Crystallography Open Database"}, "ground_state": {"method": "r²SCAN+U+rVV10", "program": "our DFT code", "energy_above_hull_meV_per_atom": 0, "magnetic_order": "ferromagnetic", "kind_of_order_is_decided_in_this_method": false}, "notes_on_the_results": {"notes": ["By Löwdin's projections, Re's d orbitals hold 4.58 electrons, and dxy + dx²−y² − (dxz + dyz)/2 − dz² is −0.02, with z along the axis of Vzz. These counts move charge from anions to cations, so they compare only between sites with like neighbours, and to about 0.03 electron. A positive imbalance makes Vzz more positive, but uneven p orbitals, which aren't counted, often outweigh it.", "The remaining notes are on the crystal's structure and ground state.", "Its volume ends 8% smaller and its cell's b ends 7% shorter than in the measured structure from which it began. The calculation leaves out thermal and zero-point expansion.", "The magnetic order is undecided, since the lowest states are too close to rank with confidence.", "The gap depends on the order: in r²SCAN+U+rVV10 and on the same k-points, another state, with opposed spins and no net moment, has a gap that is 0.10 eV wider."]}, "run_times": {"this_property": ["Our DFT code, r²SCAN+U+rVV10 single point with electric field gradients (23 atoms, 180 k-points, spin-polarised, 800 eV cutoff): 1.9 min on 16 vCPUs (AMD EPYC).", "Our DFT code, r²SCAN+U+rVV10 single point (23 atoms, 180 k-points, spin-polarised): 60 s on 16 vCPUs (AMD EPYC).", "Together these used 47 vCPU-minutes."]}}